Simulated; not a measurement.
{"formula": "Cr6GaSi", "space_group": "Pm-3", "property": "magnetic moments under pressure", "method": {"name": "r²SCAN, from cells of slightly less and more volume with the shape and atoms relaxed, at 0 K", "program": "dft", "known_error": "In our tests of r²SCAN on three strongly magnetic metals, the net moment's fall with pressure was within 12% of the measured one in two of them, but three times too small in YFe₂, and in 29 crystals whose d ln m/d ln V was 1 or more, another meta-GGA found no magnetic order in half, and typically differed by a factor of two in the rest."}, "notes": ["r²SCAN can give V, Cr or Mn moments that are too large, or that the real metal lacks, and may then make it far too soft. In one test, on ten metals in which a third or more of the atoms were of those elements and had at least 1 μB, three bulk moduli were 24 to 43% below the measured ones, and the rest within 18%.", "The remaining notes are on the crystal's structure and ground state.", "r²SCAN puts the magnetic metals Cr, Fe and Co too low in energy beside many of their compounds, so one that has been made can seem unstable, most of all where that element is among its competing phases.", "r²SCAN can give a metal moments that are too large, or that the real one lacks, and can choose the wrong order."], "caution": "The crystal's structure or ground state is in some doubt; see the notes after the results.", "structure": {"cell": {"a": 4.631}, "sites": [["Cr", "6f", 0.2556, 0, 0.5], ["Ga", "1a", 0, 0, 0], ["Si", "1b", 0.5, 0.5, 0.5]], "relaxed_in": "r²SCAN", "starting_structure": "a calculated one, made by putting other elements into a structure from the Materials Project or the Crystallography Open Database and relaxing it with the learned potential PET-OMat"}, "values": {"log_moment_slope_with_log_volume": 3.57, "hydrostatic_bulk_modulus_GPa": 92.3}, "ground_state": {"method": "r²SCAN", "program": "dft", "energy_above_hull_meV_per_atom": 74, "magnetic_order": "antiferromagnetic"}, "notes_on_the_results": {"notes": ["With 2% less and more volume (steps of 0.02 in ln V), and the shape and atoms relaxed, in the same magnetic order, the pressure changes by +1.90 and −1.79 GPa, which is a bulk modulus of 92.3 GPa.", "The integral of the spin density's size, which is 1.66 μB per atom, changes by −7.54% when squeezed and by +6.74% when stretched, so d ln m/d ln V is 3.57.", "The remaining notes are on the crystal's structure and ground state.", "In its magnetic order, a distortion strains the crystal by up to 1.0%, which is averaged out in the structure that is given."]}, "run_times": {"this_property": ["r²SCAN relaxation in a fixed cell, 5 runs (8 atoms, 896 k-points, spin-polarised): from 16 s (2 steps) to 35 s (3 steps) on 16 vCPUs (AMD EPYC), summing to 2.1 min."]}}